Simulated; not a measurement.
{"formula": "CaSb2F12", "space_group": "P-1", "property": "lattice thermal conductivity", "of": {"temperature_K": 600}, "method": {"name": "the phonons' Boltzmann equation by relaxation times, with three-phonon and isotope scattering, and wave-like tunnelling between branches, on forces from r²SCAN+rVV10", "program": "The DFT code and phono3py 4.13, with our own scripts for the force constants", "known_error": "In our tests near 300 K, some in PBEsol, crystals that were too anharmonic for this method or had imaginary modes came out at 0.3 to 4 times the measured value."}, "notes": ["The crystal is taken as perfectly ordered, and any mixing of its elements on one kind of site, as in a solid solution, would usually lower the conductivity, and greatly if their masses differ widely.", "Wavevectors q are in the reciprocal axes of the conventional cell.", "The values leave out spin–orbit coupling.", "The remaining notes are on the crystal's structure and ground state.", "The gap of a halide in r²SCAN+rVV10 is typically 25 to 35% too narrow, by our tests."], "caution": "Some of these results are doubtful; see the notes after them.", "values": {"conductivity_W_per_m_K": null}, "structure": {"cell": {"a": 5.076, "b": 5.645, "c": 8.608, "alpha": 105.23, "beta": 90.65, "gamma": 115.41}, "sites": [["Ca", "1a", 0, 0, 0], ["Sb", "2i", 0.2349, 0.4784, 0.7255], ["F", "2i", 0.1685, 0.741, 0.2862], ["F", "2i", 0.1938, 0.7225, 0.629], ["F", "2i", 0.2155, 0.7169, 0.9308], ["F", "2i", 0.2929, 0.2723, 0.8587], ["F", "2i", 0.2928, 0.2584, 0.5413], ["F", "2i", 0.3472, 0.2907, 0.216]], "relaxed_in": "r²SCAN+rVV10", "starting_structure": "a guess, made by putting other elements into another crystal's structure, and relaxing or resizing it with learned potentials"}, "ground_state": {"method": "r²SCAN+rVV10", "program": "dft", "energy_above_hull_meV_per_atom": 0, "magnetic_order": "none"}, "notes_on_the_results": {"notes": ["The conductivity isn't settled, since the fitted force constants give imaginary phonons, among them one of 3i cm⁻¹ at q = (0, 1/2, 1/2) (in the Brillouin zone of P-1), moving the atoms mostly along a, with 48% of its kinetic energy on Sb, 40% on F and 12% on Ca, which may be the fit's error or a real instability.", "With the imaginary modes simply left out, phono3py gives 0.73 W/(m K) at 600 K, as a mean over directions, with principal values from 0.69 to 0.76. That is by relaxation times and tunnelling, and without four-phonon scattering. It may be far off, and counts as no value. In our test in DFT, five real crystals with modes of up to 110i cm⁻¹ came out at 0.3 to 1.9 times their measured conductivities.", "In its harmonic spectrum, by frozen waves, a mode at Γ or on the zone's boundary is too soft, beside the calculation's noise, to be sure of its frequency or that it's real."]}, "run_times": {"this_property": ["Drawing of randomly displaced supercells: 2 s on 4 vCPUs (AMD EPYC).", "r²SCAN+rVV10 single point, 134 runs: from 5 s (60 atoms, 2×2×2 k-mesh) to 19 s (75 atoms, 12 k-points) on 16 vCPUs (AMD EPYC), summing to 22 min.", "r²SCAN+rVV10 single point, 12 runs (45 atoms, 6 k-points): 17 to 20 s each on 4 vCPUs (AMD EPYC), summing to 3.6 min.", "r²SCAN DFPT permittivity and Born charges with their ground state (15 atoms, 48 k-points, further k-points of its own for the field's response): 14 s on 16 vCPUs (AMD EPYC).", "phono3py, harmonic phonons, after a fit of force constants to given forces (15 atoms, 495 q-points): 5.2 min on 16 vCPUs (AMD EPYC).", "phono3py, phonon Boltzmann transport by relaxation times with three-phonon scattering, after a fit of force constants to given forces (15 atoms, 495 q-points): 8.2 min on 16 vCPUs (AMD EPYC).", "Together these used 9.7 vCPU-hours."]}}